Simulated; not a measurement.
{"material": "Be₄B on AlN(10-10)", "family": "contacts to nitride semiconductors", "design": {"semiconductor": "AlN", "face": "(10-10)", "contact": "Be4B"}, "name": "Be₄B on AlN(10-10)", "semiconductor": "AlN", "semiconductor_face": "(10-10)", "contact": "Be4B", "contact_structure": "relaxed from COD 1511458", "contact_space_group": "P4/nmm", "spin": "none, so any magnetic order is left out", "terminating_element": null, "segregated_element": null, "method": "Periodic cells of alternating semiconductor and contact, each with two interfaces and its own orientation of the contact, which takes the strain. The learned potential PET-MAD chose each cell's endings and arrangement. Our DFT code then relaxed all but the semiconductor's middle in r²SCAN (PAW, 480 eV). A barrier joins r²SCAN's Fermi level to the bulk's HSE06 band edges through the electrostatic potential in that middle, with spin–orbit coupling in the valence edge. It and the interface energy are means of the cell's two interfaces. The interface energy is against the bulk semiconductor and the strained contact, whose strain energy is the learned potential's, at the chemical potentials given, which are in the middle of any range that is left free, and against the pure element for any added atoms. That with no reservoir has each cell at the potentials that favour it least, of those that the two crystals allow. A relaxation has settled once its forces are under 0.12 eV/Å and the next step promises under 0.03 eV, or once they are under 0.35 eV/Å and two steps have gained under 0.03 eV.", "check_against_measurements": {"summary": "This method failed its comparison with measurements on such contacts. Against published electron barriers of 13 contacts on GaN and AlN, it was 1.16 eV off (root mean square), though studies of n-type and p-type layers differ by more than that among themselves. Within one study, the difference between two contacts was 1.00 eV off, which is worse than the 0.42 eV of predicting none. AlGaN₂, BN, most compounds and interface energies are unchecked. That comparison came before the search was made to favour stoichiometric faces, and a rerun of most of its cases was still worse than predicting none. The calculated gaps of GaN and AlN are 3.15 and 5.61 eV, against a measured 3.43 (Liu et al., MRS Proceedings) and 6.02 (Physical Review B 82, 075208, 2010). So these values are this method's, and aren't known to be a real contact's.", "properties": {}}, "notes": ["with one cell, the barrier is that of the arrangement found, and another search could give a different one", "every interface is clean and at 0 K; the search lets the outer 3 to 4 Å of each crystal mix, which for a reactive metal can take up most or all of the contact, as that may be only 11 Å thick", "the search is short and can miss the lowest arrangement, and the barriers have no image lowering or band bending", "the k-mesh is shifted to leave out the zone's centre, so states at a band's very edge aren't sampled; a negative barrier means that the Fermi level lies in the band, and its size is rough", "VASP supplied the band edges' small steps from the k-mesh to the true extrema, and the spin–orbit shift", "in choosing the cells, any more or less N than a stoichiometric face has was priced at whichever end of the semiconductor's range of chemical potentials favours it least"], "electron_barrier_eV": 2.83, "hole_barrier_eV": 2.77, "hse06_band_gap_eV": 5.61, "interface_energy_J_per_m2": 2.29, "interface_energy_with_no_reservoir_J_per_m2": 2.3, "values_are": "means over the cells", "cells_without_a_result": 0, "barrier_standard_error_eV": 0.27, "barrier_standard_error_is": "from the 0.27 eV by which such a contact's cells usually scatter", "chemical_potentials_against_the_elements_eV": {"Al": -1.63, "N": -1.63, "Be": -0.01, "B": -0.04}, "cells": [{"contact_face": "(001)", "contact_strains_percent": [5.0, -1.7], "area_angstrom2": 46.3, "formula": "Al54B20Be87N54", "electron_barrier_eV": 2.83, "hole_barrier_eV": 2.77, "interface_energy_J_per_m2": 2.29, "rough_electron_barriers_at_the_semiconductors_upper_and_lower_faces_from_the_field_in_its_middle_eV": [2.75, 2.92], "k_mesh": [6, 4, 1], "largest_force_eV_per_angstrom": 0.081, "relaxation_settled": true, "thickest_mixed_layer_angstrom": 0.0, "contact_atoms": 107, "contact_atoms_over_3.6_angstrom_from_the_semiconductors": 84, "structure_from_the_learned_potential": {"lattice_angstrom": [[0.0, 4.974, 0.0], [-9.318, 0.0, 0.0], [-3.98, 0.765, 43.783]], "species": ["Be", "Be", "Be", "Be", "Be", "Be", "Be", "Be", "Be", "Be", "Be", "Be", "Be", "Be", "Be", "Be", "B", "Be", "Be", "Be", "Be", "Be", "Be", "Be", "Al", "N", "Al", "N", "Al", "N", "N", "Al", "N", "N", "Al", "Al", "Al", "N", "N", "Al", "N", "Al", "N", "N", "N", "Al", "Al", "Al", "Al", "N", "Al", "N", "Al", "N", "Al", "N", "Al", "N", "Al", "N", "Al", "N", "Al", "N", "Al", "N", "Al", "N", "Al", "N", "Al", "N", "Al", "N", "Al", "N", "Al", "N", "Al", "N", "Al", "N", "Al", "N", "Al", "N", "Al", "N", "Al", "N", "Al", "N", "Al", "N", "Al", "N", "Al", "N", "Al", "N", "Al", "N", "Al", "N", "Al", "N", "Al", "N", "Al", "Al", "Al", "N", "N", "N", "N", "Al", "N", "Al", "Al", "N", "Al", "N", "Al", "N", "Al", "N", "N", "Al", "N", "N", "Al", "Al", "Be", "B", "Be", "B", "Be", "Be", "Be", "Be", "Be", "Be", "Be", "B", "Be", "Be", "Be", "Be", "Be", "Be", "Be", "Be", "Be", "Be", "Be", "Be", "Be", "Be", "Be", "B", "B", "B", "B", "Be", "Be", "Be", "Be", "Be", "Be", "Be", "Be", "B", "B", "B", "B", "Be", "Be", "Be", "Be", "Be", "Be", "Be", "Be", "Be", "Be", "Be", "Be", "Be", "Be", "Be", "Be", "Be", "Be", "Be", "Be", "Be", "Be", "Be", "Be", "B", "B", "B", "B", "Be", "Be", "Be", "Be", "Be", "Be", "Be", "Be", "B", "B", "B", "B"], "cartesian_positions_angstrom": [[-6.993, 3.104, -16.147], [-2.175, 3.156, -16.129], [-9.265, 3.125, -16.104], [-4.582, 0.57, -15.998], [-4.579, 3.077, -15.992], [-6.919, 0.534, -15.983], [-9.276, 0.544, -15.968], [-2.244, 0.543, -15.946], [-5.888, 1.903, -14.873], [-1.066, 1.943, -14.82], [-8.085, 4.206, -14.747], [-3.251, 1.944, -14.668], [-3.409, 4.238, -14.63], [-8.109, 2.027, -14.575], [-1.101, 4.105, -14.484], [-5.782, 4.231, -14.466], [-4.613, 2.896, -13.925], [-9.251, 0.589, -13.625], [-7.032, 0.676, -13.488], [-2.122, 0.664, -13.456], [-4.623, 0.933, -13.408], [-9.309, 2.564, -12.771], [-6.11, 2.678, -12.753], [-3.183, 2.66, -12.684], [-0.011, 4.972, -11.25], [-0.006, 3.088, -11.238], [-6.205, 4.981, -11.218], [-6.222, 3.11, -11.186], [-3.107, 4.983, -11.17], [-3.098, 3.117, -11.15], [-7.774, 0.598, -10.341], [-7.772, 2.496, -10.331], [-4.664, 0.612, -10.317], [-1.542, 0.602, -10.316], [-1.542, 2.497, -10.31], [-4.67, 2.509, -10.297], [-7.768, 4.975, -8.514], [-7.77, 3.078, -8.54], [-1.548, 3.081, -8.527], [-1.548, 4.975, -8.497], [-4.662, 3.085, -8.518], [-4.663, 4.978, -8.493], [-6.218, 0.599, -7.63], [-3.106, 0.598, -7.628], [-9.315, 0.597, -7.627], [-6.219, 2.497, -7.618], [-9.315, 2.495, -7.617], [-3.104, 2.497, -7.616], [-6.213, 0.013, -5.821], [-6.214, 3.088, -5.837], [-3.105, 0.012, -5.819], [-3.105, 3.088, -5.835], [0.002, 0.011, -5.82], [0.001, 3.087, -5.835], [-7.765, 2.501, -4.931], [-7.765, 0.602, -4.931], [-4.659, 2.501, -4.931], [-4.659, 0.602, -4.931], [-1.553, 2.501, -4.931], [-1.553, 0.602, -4.931], [-4.659, 0.014, -3.138], [-4.659, 3.089, -3.138], [-1.553, 0.014, -3.138], [-1.553, 3.089, -3.138], [-7.765, 0.014, -3.138], [-7.765, 3.089, -3.138], [-6.212, 2.501, -2.242], [-6.212, 0.602, -2.242], [-3.106, 2.501, -2.242], [-3.106, 0.602, -2.242], [0.0, 2.501, -2.242], [0.0, 0.602, -2.242], [-3.106, 0.014, -0.448], [-3.106, 3.089, -0.448], [0.0, 0.014, -0.448], [0.0, 3.089, -0.448], [-6.212, 0.014, -0.448], [-6.212, 3.089, -0.448], [-4.659, 2.501, 0.448], [-4.659, 0.602, 0.448], [-1.553, 2.501, 0.448], [-1.553, 0.602, 0.448], [-7.765, 2.501, 0.448], [-7.765, 0.602, 0.448], [-1.553, 0.014, 2.242], [-1.553, 3.089, 2.242], [-7.765, 0.014, 2.242], [-7.765, 3.089, 2.242], [-4.659, 0.014, 2.242], [-4.659, 3.089, 2.242], [-3.106, 2.501, 3.138], [-3.106, 0.602, 3.138], [0.0, 2.501, 3.138], [0.0, 0.602, 3.138], [-6.212, 2.501, 3.138], [-6.212, 0.602, 3.138], [0.0, 0.014, 4.931], [0.0, 3.089, 4.931], [-6.212, 0.014, 4.931], [-6.212, 3.089, 4.931], [-3.106, 0.014, 4.931], [-3.106, 3.089, 4.931], [-1.549, 2.501, 5.826], [-1.548, 0.602, 5.838], [-7.77, 2.5, 5.818], [-7.771, 0.602, 5.83], [-4.657, 2.5, 5.823], [-4.658, 0.602, 5.832], [-7.781, 4.983, 7.608], [-4.652, 4.984, 7.613], [-1.539, 4.988, 7.622], [-7.783, 3.087, 7.622], [-1.538, 3.089, 7.635], [-4.655, 3.082, 7.636], [-6.23, 0.597, 8.482], [-6.23, 2.488, 8.483], [-3.088, 0.598, 8.51], [-3.089, 2.492, 8.509], [0.002, 2.499, 8.537], [-9.312, 0.597, 8.571], [-6.223, 4.967, 10.244], [-6.256, 3.088, 10.286], [-3.08, 4.985, 10.294], [-3.074, 3.093, 10.333], [-0.01, 5.002, 10.369], [-9.313, 3.1, 10.376], [-4.666, 0.588, 11.015], [-4.673, 2.491, 11.111], [-7.736, 0.624, 11.241], [-1.563, 0.649, 11.243], [-7.751, 2.538, 11.276], [-1.552, 2.532, 11.284], [-4.948, 0.621, 12.593], [-7.52, 0.131, 12.696], [-1.607, 0.174, 12.817], [-4.947, 2.447, 13.187], [-6.225, 3.831, 13.535], [-8.595, 3.657, 13.543], [-3.857, 3.838, 13.709], [-6.478, 1.515, 13.761], [-8.762, 1.395, 13.822], [-1.683, 3.272, 13.852], [-3.404, 1.742, 14.047], [-1.464, 1.45, 14.321], [-7.477, 0.035, 14.888], [-2.636, 5.014, 14.904], [-5.167, 2.627, 15.017], [-0.491, 4.924, 15.116], [-4.97, 0.188, 15.149], [-0.298, 2.681, 15.146], [-7.472, 2.693, 15.279], [-6.256, 1.337, 16.419], [-3.86, 3.788, 16.396], [-1.604, 1.405, 16.386], [-8.577, 3.908, 16.56], [-6.216, 3.891, 16.473], [-3.89, 1.444, 16.461], [-1.613, 3.773, 16.484], [-8.568, 1.286, 16.461], [-7.402, 2.601, 17.417], [-5.053, 0.128, 17.414], [-2.744, 2.596, 17.484], [-0.438, 0.121, 17.465], [-6.222, 3.856, 18.608], [-3.894, 1.371, 18.599], [-1.594, 3.834, 18.624], [-8.582, 1.365, 18.613], [-6.222, 1.373, 18.586], [-3.898, 3.838, 18.588], [-1.591, 1.363, 18.59], [-8.586, 3.848, 18.649], [-5.082, 2.606, 19.825], [-2.748, 0.113, 19.834], [-0.411, 2.604, 19.841], [-7.405, 0.114, 19.819], [-6.249, 3.844, 20.756], [-3.919, 1.358, 20.747], [-1.58, 3.848, 20.768], [-8.57, 1.356, 20.757], [-6.248, 1.362, 20.743], [-3.919, 3.848, 20.753], [-1.582, 1.359, 20.754], [-8.57, 3.849, 20.776], [-5.082, 2.594, 21.964], [-2.755, 0.124, 21.963], [-0.417, 2.593, 21.971], [-7.403, 0.125, 21.971], [-7.407, 2.593, 22.253], [-5.085, 0.124, 22.246], [-2.753, 2.595, 22.245], [-0.414, 0.124, 22.25], [-6.244, 1.356, 23.474], [-3.914, 3.848, 23.445], [-1.586, 1.357, 23.458], [-8.573, 3.842, 23.461], [-6.241, 3.839, 23.453], [-3.913, 1.355, 23.463], [-1.587, 3.851, 23.438], [-8.574, 1.36, 23.47], [-7.41, 2.6, 24.404], [-5.081, 0.107, 24.395], [-2.745, 2.608, 24.381], [-0.419, 0.111, 24.396], [-6.256, 3.832, 25.582], [-3.909, 1.375, 25.62], [-1.58, 3.844, 25.562], [-8.571, 1.355, 25.615], [-6.243, 1.357, 25.638], [-3.91, 3.833, 25.582], [-1.586, 1.371, 25.613], [-8.576, 3.838, 25.626], [-5.065, 2.572, 26.777], [-2.76, 0.151, 26.742], [-0.425, 2.588, 26.814], [-7.418, 0.12, 26.777]]}, "structure_relaxed_in_r2scan": {"lattice_angstrom": [[0.0, 4.974, 0.0], [-9.318, 0.0, 0.0], [-3.994, 0.74, 43.757]], "species": ["Be", "Be", "Be", "Be", "Be", "Be", "Be", "Be", "Be", "Be", "Be", "Be", "Be", "Be", "Be", "Be", "B", "Be", "Be", "Be", "Be", "Be", "Be", "Be", "Al", "N", "Al", "N", "Al", "N", "N", "Al", "N", "N", "Al", "Al", "Al", "N", "N", "Al", "N", "Al", "N", "N", "N", "Al", "Al", "Al", "Al", "N", "Al", "N", "Al", "N", "Al", "N", "Al", "N", "Al", "N", "Al", "N", "Al", "N", "Al", "N", "Al", "N", "Al", "N", "Al", "N", "Al", "N", "Al", "N", "Al", "N", "Al", "N", "Al", "N", "Al", "N", "Al", "N", "Al", "N", "Al", "N", "Al", "N", "Al", "N", "Al", "N", "Al", "N", "Al", "N", "Al", "N", "Al", "N", "Al", "N", "Al", "N", "Al", "Al", "Al", "N", "N", "N", "N", "Al", "N", "Al", "Al", "N", "Al", "N", "Al", "N", "Al", "N", "N", "Al", "N", "N", "Al", "Al", "Be", "B", "Be", "B", "Be", "Be", "Be", "Be", "Be", "Be", "Be", "B", "Be", "Be", "Be", "Be", "Be", "Be", "Be", "Be", "Be", "Be", "Be", "Be", "Be", "Be", "Be", "B", "B", "B", "B", "Be", "Be", "Be", "Be", "Be", "Be", "Be", "Be", "B", "B", "B", "B", "Be", "Be", "Be", "Be", "Be", "Be", "Be", "Be", "Be", "Be", "Be", "Be", "Be", "Be", "Be", "Be", "Be", "Be", "Be", "Be", "Be", "Be", "Be", "Be", "B", "B", "B", "B", "Be", "Be", "Be", "Be", "Be", "Be", "Be", "Be", "B", "B", "B", "B"], "cartesian_positions_angstrom": [[-6.994, 3.135, -16.137], [-2.153, 3.202, -16.121], [-9.252, 3.158, -16.091], [-4.587, 0.606, -15.996], [-4.571, 3.104, -15.989], [-6.9, 0.565, -15.997], [-9.26, 0.576, -15.97], [-2.239, 0.574, -15.965], [-5.901, 1.954, -14.862], [-1.056, 1.96, -14.777], [-8.063, 4.243, -14.719], [-3.225, 2.004, -14.669], [-3.407, 4.27, -14.61], [-8.098, 2.039, -14.569], [-1.102, 4.175, -14.509], [-5.755, 4.247, -14.47], [-4.597, 2.909, -13.917], [-9.23, 0.602, -13.59], [-6.997, 0.69, -13.49], [-2.143, 0.682, -13.429], [-4.612, 0.949, -13.436], [-9.346, 2.487, -12.715], [-6.108, 2.67, -12.76], [-3.174, 2.614, -12.67], [-0.01, 4.982, -11.266], [-0.011, 3.087, -11.228], [-6.214, 4.996, -11.231], [-6.224, 3.114, -11.195], [-3.102, 5.002, -11.215], [-3.1, 3.119, -11.15], [-7.774, 0.602, -10.322], [-7.771, 2.498, -10.339], [-4.664, 0.618, -10.312], [-1.544, 0.603, -10.301], [-1.548, 2.496, -10.311], [-4.671, 2.516, -10.312], [-7.769, 4.982, -8.529], [-7.771, 3.084, -8.531], [-1.549, 3.085, -8.514], [-1.55, 4.981, -8.515], [-4.664, 3.091, -8.514], [-4.662, 4.987, -8.517], [-6.217, 0.602, -7.625], [-3.107, 0.602, -7.622], [-9.316, 0.6, -7.62], [-6.219, 2.501, -7.628], [-9.316, 2.498, -7.623], [-3.106, 2.501, -7.625], [-6.213, 0.014, -5.832], [-6.213, 3.088, -5.828], [-3.106, 0.014, -5.83], [-3.106, 3.089, -5.826], [0.001, 0.013, -5.83], [0.001, 3.088, -5.826], [-7.765, 2.501, -4.931], [-7.765, 0.602, -4.931], [-4.659, 2.501, -4.931], [-4.659, 0.602, -4.931], [-1.553, 2.501, -4.931], [-1.553, 0.602, -4.931], [-4.659, 0.014, -3.138], [-4.659, 3.089, -3.138], [-1.553, 0.014, -3.138], [-1.553, 3.089, -3.138], [-7.765, 0.014, -3.138], [-7.765, 3.089, -3.138], [-6.212, 2.501, -2.242], [-6.212, 0.602, -2.242], [-3.106, 2.501, -2.242], [-3.106, 0.602, -2.242], [0.0, 2.501, -2.242], [0.0, 0.602, -2.242], [-3.106, 0.014, -0.448], [-3.106, 3.089, -0.448], [0.0, 0.014, -0.448], [0.0, 3.089, -0.448], [-6.212, 0.014, -0.448], [-6.212, 3.089, -0.448], [-4.659, 2.501, 0.448], [-4.659, 0.602, 0.448], [-1.553, 2.501, 0.448], [-1.553, 0.602, 0.448], [-7.765, 2.501, 0.448], [-7.765, 0.602, 0.448], [-1.553, 0.014, 2.242], [-1.553, 3.089, 2.242], [-7.765, 0.014, 2.242], [-7.765, 3.089, 2.242], [-4.659, 0.014, 2.242], [-4.659, 3.089, 2.242], [-3.106, 2.501, 3.138], [-3.106, 0.602, 3.138], [0.0, 2.501, 3.138], [0.0, 0.602, 3.138], [-6.212, 2.501, 3.138], [-6.212, 0.602, 3.138], [0.0, 0.014, 4.931], [0.0, 3.089, 4.931], [-6.212, 0.014, 4.931], [-6.212, 3.089, 4.931], [-3.106, 0.014, 4.931], [-3.106, 3.089, 4.931], [-1.55, 2.502, 5.836], [-1.548, 0.601, 5.834], [-7.769, 2.498, 5.826], [-7.77, 0.601, 5.824], [-4.656, 2.5, 5.832], [-4.657, 0.601, 5.826], [-7.779, 4.981, 7.615], [-4.647, 4.986, 7.624], [-1.54, 4.988, 7.635], [-7.778, 3.084, 7.617], [-1.538, 3.088, 7.634], [-4.65, 3.083, 7.631], [-6.226, 0.595, 8.476], [-6.223, 2.486, 8.495], [-3.088, 0.6, 8.516], [-3.087, 2.496, 8.531], [0.004, 2.498, 8.549], [-9.308, 0.598, 8.559], [-6.213, 4.954, 10.249], [-6.244, 3.079, 10.28], [-3.084, 4.992, 10.328], [-3.074, 3.099, 10.329], [-0.009, 4.988, 10.371], [-9.303, 3.092, 10.364], [-4.676, 0.59, 11.042], [-4.662, 2.486, 11.13], [-7.73, 0.59, 11.221], [-1.55, 0.651, 11.241], [-7.742, 2.499, 11.256], [-1.546, 2.542, 11.296], [-5.019, 0.621, 12.624], [-7.519, 0.209, 12.735], [-1.516, 0.158, 12.816], [-4.972, 2.459, 13.189], [-6.228, 3.842, 13.59], [-8.563, 3.673, 13.572], [-3.899, 3.83, 13.742], [-6.597, 1.671, 13.661], [-8.832, 1.407, 13.801], [-1.673, 3.238, 13.803], [-3.427, 1.731, 14.027], [-1.501, 1.44, 14.327], [-7.448, 0.11, 14.86], [-2.656, 5.016, 14.918], [-5.192, 2.599, 15.012], [-0.536, 4.933, 15.12], [-4.955, 0.207, 15.16], [-0.329, 2.675, 15.182], [-7.506, 2.666, 15.305], [-6.267, 1.342, 16.452], [-3.873, 3.778, 16.401], [-1.629, 1.41, 16.396], [-8.574, 3.949, 16.543], [-6.226, 3.908, 16.44], [-3.904, 1.466, 16.455], [-1.616, 3.774, 16.514], [-8.585, 1.281, 16.479], [-7.415, 2.62, 17.403], [-5.061, 0.134, 17.413], [-2.756, 2.605, 17.48], [-0.461, 0.124, 17.457], [-6.229, 3.876, 18.594], [-3.909, 1.383, 18.602], [-1.612, 3.836, 18.635], [-8.6, 1.362, 18.611], [-6.222, 1.368, 18.594], [-3.909, 3.845, 18.59], [-1.612, 1.364, 18.6], [-8.598, 3.848, 18.636], [-5.092, 2.612, 19.811], [-2.76, 0.122, 19.827], [-0.428, 2.61, 19.83], [-7.419, 0.126, 19.807], [-6.26, 3.85, 20.75], [-3.931, 1.365, 20.756], [-1.586, 3.86, 20.766], [-8.575, 1.372, 20.751], [-6.255, 1.369, 20.748], [-3.931, 3.86, 20.75], [-1.593, 1.366, 20.756], [-8.577, 3.849, 20.77], [-5.088, 2.612, 21.955], [-2.759, 0.124, 21.954], [-0.43, 2.601, 21.961], [-7.418, 0.132, 21.959], [-7.416, 2.603, 22.238], [-5.098, 0.123, 22.236], [-2.764, 2.609, 22.234], [-0.421, 0.132, 22.238], [-6.256, 1.363, 23.448], [-3.92, 3.862, 23.427], [-1.594, 1.368, 23.438], [-8.584, 3.849, 23.438], [-6.253, 3.85, 23.434], [-3.921, 1.362, 23.439], [-1.596, 3.86, 23.424], [-8.587, 1.374, 23.45], [-7.419, 2.61, 24.39], [-5.09, 0.119, 24.374], [-2.757, 2.617, 24.364], [-0.427, 0.123, 24.381], [-6.268, 3.843, 25.564], [-3.914, 1.376, 25.6], [-1.581, 3.851, 25.548], [-8.579, 1.364, 25.592], [-6.243, 1.366, 25.607], [-3.914, 3.85, 25.556], [-1.597, 1.381, 25.592], [-8.585, 3.853, 25.603], [-5.07, 2.586, 26.758], [-2.764, 0.154, 26.72], [-0.439, 2.598, 26.787], [-7.424, 0.132, 26.761]]}}], "run_times": ["structure search with the learned potential PET-MAD (215 atoms): 1,534 s on 16 vCPUs (AMD EPYC).", "r²SCAN relaxation in our DFT code (215 atoms): 413 s on 16 vCPUs (Intel Xeon).", "r²SCAN single point in our DFT code (215 atoms): 1,182 s on 16 vCPUs (Intel Xeon)."]}